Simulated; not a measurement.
{"formula": "Sc2HfCu3", "space_group": "Cmmm", "property": "relaxed structure and formation energy", "method": {"name": "r²SCAN", "program": "dft", "known_error": "On alloys and other crystals with few anions or none in our tests, it missed measured formation enthalpies by 0.05 eV per atom and volumes by 1.5% on average. Its competing phases and elements may have used any of our builds. Put on one zero, their energies agreed within 0.13 meV per atom in nine of ten, but about one magnetic run in fifty ended in another state."}, "notes": ["A learned potential took the relaxation's first steps, and DFT finished it. No distortion of lower symmetry was looked for, except any that an order of spins or orbitals brings, so the crystal may be unstable against one.", "The values with spin–orbit coupling rest on a further run, with no atom moved. All the others leave it out.", "The hull is built from a list of measured and predicted phases of these elements, in the same method. Most of those were relaxed by a learned potential and then loosely by DFT, which in a few left the potential's cell as it was.", "In our tests the cohesive energies of 22 transition metals missed by 0.4 eV per atom on average, and a compound carries its elements' errors in proportion.", "The states at the Fermi level are averaged over about 0.1 eV.", "A label such as Cu1 counts that element's sites, in the structure's order.", "The formation energy is relative to hcp Sc (ferromagnetic in r²SCAN, unlike the real metal; the moments lower that metal by about 40 meV per Sc atom), hcp Hf and fcc Cu.", "Our list of phases has no other structure of this formula, so none was compared."], "structure": {"cell": {"a": 4.581, "b": 13.753, "c": 3.217}, "sites": [["Sc", "4i", 0, 0.3311, 0], ["Hf", "2a", 0, 0, 0], ["Cu", "2c", 0.5, 0, 0.5], ["Cu", "4j", 0, 0.1603, 0.5]], "relaxed_in": "r²SCAN", "before_relaxation": {"source": "a calculated one from the Alexandria database", "space_group": "Cmmm", "cell": {"a": 4.659, "b": 13.96, "c": 3.17}, "sites": [["Sc", "4i", 0, 0.3316, 0], ["Hf", "2a", 0, 0, 0], ["Cu", "2c", 0.5, 0, 0.5], ["Cu", "4j", 0, 0.1624, 0.5]]}}, "values": {"formation_energy_eV_per_atom": -0.205, "energy_above_hull_meV_per_atom": 34, "cohesive_energy_eV_per_atom": 4.56, "band_gap_eV": 0.0, "states_at_fermi_level_per_eV_per_atom": 0.76, "unenhanced_sommerfeld_coefficient_mJ_per_K2_per_mol_of_atoms": 1.8, "density_g_per_cm3": 7.52, "volume_Å3_per_atom": 16.89, "magnetic_order": "none", "formation_energy_with_spin_orbit_eV_per_atom": -0.207, "band_gap_with_spin_orbit_eV": 0.0, "states_at_fermi_level_with_spin_orbit_per_eV_per_atom": 0.77, "dimensions_of_bonding": 3, "is_polar": false, "nearest_neighbours_Å": {"Hf–Cu": 2.73, "Sc–Cu": 2.8}, "neighbours": {"Sc": "8 Cu (4 at 2.80, 2 at 2.83 and 2 at 2.85 Å), 4 Sc (2 at 3.20 and 2 at 3.22 Å) and 2 Hf at 3.26 Å", "Hf": "8 Cu (4 at 2.73 and 4 at 2.80 Å), 2 Hf at 3.22 Å and 4 Sc at 3.26 Å", "Cu1": "4 Hf at 2.80 Å, 4 Sc at 2.83 Å and 6 Cu (4 at 3.18 and 2 at 3.22 Å)", "Cu2": "2 Hf at 2.73 Å, 6 Sc (4 at 2.80 and 2 at 2.85 Å) and 4 Cu (2 at 3.18 and 2 at 3.22 Å)"}, "lowest_mixture_of_other_formulas": [{"formula": "ScCu", "space_group": "Pm-3m", "share_of_atoms": 0.667, "formation_energy_eV_per_atom": -0.27, "structure_is_from": "the Materials Project"}, {"formula": "Hf7Cu10", "space_group": "Cmce", "share_of_atoms": 0.218, "formation_energy_eV_per_atom": -0.19, "structure_is_from": "the Materials Project"}, {"formula": "Hf2Cu", "space_group": "I4/mmm", "share_of_atoms": 0.115, "formation_energy_eV_per_atom": -0.153, "structure_is_from": "the Materials Project"}], "energy_above_that_mixture_meV_per_atom": 34}, "notes_on_the_results": {"notes": ["No lower state came from starting with parallel or opposed spins."]}, "run_times": {"relaxation_and_ground_state": ["The learned potential PET-MAD, first guess at the structure, which DFT may not use (6 atoms): 16 s on 4 vCPUs (AMD EPYC).", "r²SCAN single point, 16 runs: from 7 s (6 atoms, 336 k-points, light settings) to 29 s (12 atoms, 160 k-points, spin-polarised, light settings) on 4 vCPUs (AMD EPYC), summing to 5.0 min.", "r²SCAN single point, 2 runs (12 atoms, spin-polarised, light settings): 14 s (192 k-points) and 15 s (168 k-points) on 16 vCPUs (AMD EPYC).", "r²SCAN relaxation (6 atoms, 384 k-points, 5 steps): 19 s on 4 vCPUs (AMD EPYC).", "r²SCAN single point with band energies (6 atoms, 432 k-points, bands at 358 k-points): 9 s on 16 vCPUs (AMD EPYC).", "r²SCAN single point with density of states (6 atoms, 243 k-points, 1,944-point k-mesh for the density of states): 15 s on 4 vCPUs (AMD EPYC).", "r²SCAN+SOC single point with density of states (6 atoms, 243 k-points, 1,944-point k-mesh for the density of states): 21 s on 16 vCPUs (AMD EPYC).", "Together these used 39 vCPU-minutes."]}}